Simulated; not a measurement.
{"formula": "Sn3Sb4", "space_group": "P-43m", "property": "band gap", "method": {"name": "HSE06, without phonons or spin–orbit coupling, but for the values that name the coupling", "program": "dft", "known_error": "In our tests on 27 semiconductors to which it gave under 1 eV, HSE06 missed the measured gap by 0.2 eV on average."}, "notes": ["HSE06's band edges were sought on its k-mesh, at points where the ground state's bands lie at or near their edges, and where its own levels pointed to a narrower gap. So a place that symmetry doesn't fix is usually taken from those bands, and is only rough.", "The change that spin–orbit coupling makes to the gap is from HSE06 made self-consistent with it.", "In our tests on 16 gaps under 4 eV, HSE06 with the coupling was 0.2 eV narrower than measured on average, and it can be 1 eV narrower in an ionic crystal.", "Coordinates of k are in the reciprocal axes of the conventional cell.", "The remaining notes are on the crystal's structure and ground state.", "The ground state's two gaps alone don't show whether spin–orbit coupling has inverted the bands."], "caution": "Some of these results are doubtful; see the notes after them.", "values": {"band_gap_eV": 0.33, "gap_type": "indirect", "valence_top_at": "near k = (0.17, 0.17, 0)", "conduction_bottom_at": "Γ", "least_direct_gap_eV": 0.42, "least_direct_gap_at": "Γ", "band_gap_with_spin_orbit_eV": 0.24, "gap_type_with_spin_orbit": "indirect, but nearly direct", "least_direct_gap_with_spin_orbit_eV": 0.26}, "structure": {"cell": {"a": 6.211}, "sites": [["Sn", "3c", 0, 0.5, 0.5], ["Sb", "4e", 0.2126, 0.2126, 0.2126]], "relaxed_in": "r²SCAN+rVV10", "starting_structure": "a calculated one from the Alexandria database"}, "ground_state": {"method": "r²SCAN+rVV10", "program": "dft", "energy_above_hull_meV_per_atom": 49, "band_gap_eV": 0.13, "band_gap_with_spin_orbit_eV": 0.07, "magnetic_order": "none"}, "notes_on_the_results": {"notes": ["At their nearest, the two edges' k-points lie 0.24 Å⁻¹ apart.", "In so narrow a gap the coupling may have inverted the bands, which this calculation doesn't check."]}, "run_times": {"this_property": ["HSE06 single point with band energies, 2 runs (7 atoms, 54 k-points, bands at 2 k-points): 18 to 21 s each on 16 vCPUs (AMD EPYC).", "HSE06+SOC single point with band energies, 3 runs (7 atoms, 54 k-points): from 3.0 min (bands at 3 k-points) to 5.7 min (bands at 10 k-points) on 16 vCPUs, summing to 14 min.", "Together these used 3.9 vCPU-hours."]}}